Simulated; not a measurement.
{"formula": "Ru2TiGe", "space_group": "Fm-3m", "property": "relaxed structure and ground state", "method": {"name": "r²SCAN+D4", "program": "dft", "in_general": "The crystal is relaxed with density functional theory in a plane-wave PAW code, using r²SCAN+D4, with spin. That is r²SCAN, a meta-GGA functional, with the D4 correction for dispersion forces. DFT starts from a learned potential's guess (PET-MAD or PET-OMat) where that lies near the starting structure, and from the starting structure too where the guess goes far. A few collinear magnetic orders are tried wherever a moment survives, and the relaxation keeps the starting symmetry unless such an order lowers it. All this is at 0 K, for perfectly ordered crystals, without zero-point energy, spin–orbit coupling or a Hubbard U. D4 adds an attraction between pairs of atoms, whose strength goes by their elements, their numbers of neighbours and their estimated charges, and a term for triples. For many elements the pairs' strength can change abruptly with the number of neighbours, which put steps of up to 40 meV per atom in the energies of their measured crystals as we scaled the cells. Such steps turned up with Be, Na, Mg, K, Ca, Cr, Mn, Fe, Co, Ni, Rb, Sr, Tc, Ru, Pd, In, Sn, Cs, Ba, Eu, Re, Os, Tl and Pb, though seldom with some of them. Smaller ones, of up to about 7 meV per atom, also turned up with some of the other elements, most often Mo and W."}, "notes": ["The dispersion term of r²SCAN+D4 can change abruptly with an atom's number of neighbours. As we scaled measured crystals' cells, this put steps of up to 19 meV per atom in the energies of some with Ru. We didn't check this crystal or its elements' references for such a step. One could make its cell and energy wrong."], "structure": {"cell": {"a": 6.027}, "sites": [["Ru", "8c", 0.25, 0.25, 0.25], ["Ti", "4a", 0, 0, 0], ["Ge", "4b", 0.5, 0.5, 0.5]], "relaxed_in": "r²SCAN+D4", "starting_structure": "a calculated one from the Materials Cloud three-dimensional crystals database, as copied in the data set Massive Atomic Diversity", "before_relaxation": {"space_group": "Fm-3m", "cell": {"a": 6.007}, "sites": [["Ru", "8c", 0.25, 0.25, 0.25], ["Ti", "4a", 0, 0, 0], ["Ge", "4b", 0.5, 0.5, 0.5]]}}, "values": {"volume_Å3_per_atom": 13.68, "density_g_per_cm3": 9.79, "formation_energy_eV_per_atom": -0.778, "band_gap_eV": 0.06, "least_direct_gap_eV": 0.4, "magnetic_order": "none"}, "notes_on_the_results": {"notes": ["Relaxed Ru₂TiGe: space group Fm-3m, 4 atoms in the primitive cell, 13.68 Å³ per atom, 9.79 g/cm³", "Neighbours: Ru has 4 Ti at 2.61 Å, 4 Ge at 2.61 Å and 6 Ru at 3.01 Å. Ti has 8 Ru at 2.61 Å and 6 Ge at 3.01 Å. Ge has 8 Ru at 2.61 Å and 6 Ti at 3.01 Å.", "Formation energy: −0.778 eV per atom, from hcp Ru (space group P6_3/mmc), ω-Ti (space group P6/mmm; r²SCAN+D4 puts this form 18 meV per atom lower than hcp Ti) and Ge (space group Fd-3m).", "Magnetism: no moments. No lower state came from starting with parallel spins.", "Band gap (r²SCAN+D4): 0.06 eV, indirect, from Γ to X. The least direct gap is 0.40 eV, at Γ."]}, "run_times": {"this_calculation": ["r²SCAN+D4 single point, 5 runs (4 atoms): from 3 s (6×6×6 k-mesh, spin-polarised) to 5 s (8×8×8 k-mesh, spin-polarised, light settings) on 4 vCPUs (AMD EPYC), summing to 18 s.", "r²SCAN+D4 relaxation, 2 runs (4 atoms): 4 s (9×9×9 k-mesh, 5 steps) and 10 s (16×16×16 k-mesh, 4 steps) on 4 vCPUs (AMD EPYC).", "r²SCAN+D4 single point with band energies, 2 runs (4 atoms, 9×9×9 k-mesh): 3 s (bands at 5 k-points) and 5 s (bands at 145 k-points) on 4 vCPUs (AMD EPYC).", "Together these used 2.7 vCPU-minutes."]}}